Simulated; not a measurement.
{"formula": "IrClF4", "space_group": "P2_1", "property": "band gap", "method": {"name": "HSE06, without phonons or spin–orbit coupling", "program": "The DFT code (and the DFT code for the ground state's spin–orbit coupling)", "known_error": "In our one test on a magnet of a 4d or 5d metal HSE06's gap was about 2 eV wider than the measured one, and in 44 magnetic insulators of 3d metals it missed by 0.7 eV on average."}, "notes": ["Whether the gap is direct is judged in the zone of the magnetic cell, which is twice as large as the crystal's primitive cell and folds its bands.", "Spin–orbit coupling, which is left out, may change this gap.", "An atomic sphere holds only a third to three quarters of a 4d or 5d ion's spin.", "The remaining notes are on the crystal's structure and ground state.", "The magnetic orders were compared without spin–orbit coupling, which is strong on Ir, and can change which is lowest.", "r²SCAN+rVV10 can choose the wrong magnetic order, or give one to a crystal that really has none."], "caution": "The crystal's structure or ground state is in some doubt; see the notes after the results.", "structure": {"cell": {"a": 5.605, "b": 5.065, "c": 7.036, "beta": 93.64}, "sites": [["Ir", "2a", 0.0998, 0, 0.183], ["Cl", "2a", 0.3299, 0.8169, 0.4096], ["F", "2a", 0.076, 0.3094, 0.3239], ["F", "2a", 0.1242, 0.6683, 0.0293], ["F", "2a", 0.1789, 0.3725, 0.7246], ["F", "2a", 0.3518, 0.1341, 0.0553]], "relaxed_in": "r²SCAN+rVV10", "starting_structure": "a calculated one from the Alexandria database"}, "values": {"band_gap_eV": 1.53, "gap_type": "indirect", "least_direct_gap_eV": 1.6, "band_gap_with_spin_orbit_eV": null, "sizes_of_the_largest_moments_within_atomic_spheres_μB": {"Ir": 0.85, "F": 0.18, "Cl": 0.14}}, "ground_state": {"method": "r²SCAN+rVV10", "program": "The DFT code, and the DFT code for spin–orbit coupling, in r²SCAN's locally collinear form", "energy_above_hull_meV_per_atom": 34, "band_gap_eV": 0.32, "band_gap_with_spin_orbit_eV": 0.41, "magnetic_order": "antiferromagnetic"}, "notes_on_the_results": {"notes": ["HSE06 with spin–orbit coupling isn't set up here for magnets. The change that the coupling makes in r²SCAN+rVV10 would leave a gap of 1.61 eV, but what it does to this partly filled shell there needn't hold in HSE06.", "The remaining notes are on the crystal's structure and ground state.", "The crystal's relaxation began in space group P1 with 12 atoms in the primitive cell, and ended within 0.03 Å of the higher symmetry of space group P2_1.", "By the formula's charges, its Ir has four 5d electrons, and in an octahedron spin–orbit coupling usually leaves such an ion with no moment (J = 0). So the real crystal may well have no moments on Ir, and no order of them. In our tests K₂OsBr₆ and Ba₂YIrO₆ kept their moments even with the coupling, though both are really non-magnetic (Warzanowski et al., doi:10.1103/PhysRevB.108.125120, 2023; and Hammerath et al., arXiv:1707.06027, 2017).", "The two runs' gaps are 0.41 eV with the coupling and 0.34 eV without it. The gap with the coupling is given as it stands, so its difference from the ground state's own gap includes the change of PAW data. With the coupling, single spins ended up to 26° from their starting order and axis, so its changes include that.", "With spin–orbit coupling, Ir's spin density can point many ways within each atom, and r²SCAN has no unique form for that. The run with it takes the locally collinear form, which follows the spin's direction at each point. The gap and Ir's spin can depend strongly on that choice, and on the code. The projected form, which is the DFT code's default and takes only the spin along one axis, tends to give narrower gaps, and the multicollinear form wider ones. None is known to be the most accurate."]}, "run_times": {"this_property": ["HSE06 single point with band energies (24 atoms, 16 k-points, bands at 2 k-points, spin-polarised): 71 s on 16 vCPUs (Intel Xeon)."]}}